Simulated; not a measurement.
{"formula": "La2MgTiO6", "space_group": "P2_1/c", "property": "point defect", "of": {"defect": "Ti on Mg's site"}, "method": {"name": "HSE06 supercell at one k-point, with the atoms held where r²SCAN left them after a search in PBEsol, and corrected for its size", "program": "VASP 6.6.1, with our DFT code for the band gap and the permittivities, and pydefect 0.10.1 for the correction", "known_error": "This sort of defect wasn't checked systematically, but donors' levels deeper than 0.1 eV were 0.3 eV from measured ones on average, and anion vacancies' 0.5 eV."}, "notes": ["Charges from +2 to −2 were calculated, in a supercell of 80 atoms whose images lie 11.1 Å apart. There, at one mean-value k-point, away from Γ, VASP relaxed 19 defect structures with PBEsol, and then, with r²SCAN, the best at each charge that the defect held. A relaxation stops, often at its first step in the second functional, once it is predicted to gain under 4 meV more in the first or 8 meV in the second, and that gain is counted. One that runs out of steps may have up to 50 meV left. The size correction (after Kumagai and Oba) uses a static permittivity of 30 to 33 by axis.", "VASP then ran HSE06 on five of the defect's structures and on the perfect cell, with the atoms held. Those are the states that were stable in r²SCAN or might become so, with any other spin that lay lowest in PBEsol but that neither of the two could hold, and the hybrid hasn't tested any other charge. The valence-band top is the perfect cell's highest level, moved by r²SCAN's step from its k-point to the true top, and the gap of 4.9 eV is HSE06's by our DFT code.", "The remaining notes are on the crystal's structure and ground state.", "In a wide-gap oxide of Ti, V, Nb, Ta, Mo or W, the gap in r²SCAN is typically 0 to 15% below the measured edge of absorption, by our tests."], "caution": "Some of these results are doubtful; see the notes after them.", "structure": {"cell": {"a": 5.559, "b": 5.587, "c": 9.624, "beta": 125.19}, "sites": [["La", "4e", 0.2562, 0.032, 0.7495], ["Mg", "2a", 0, 0, 0], ["Ti", "2d", 0.5, 0, 0.5], ["O", "4e", 0.1795, 0.0172, 0.257], ["O", "4e", 0.2635, 0.7087, 0.0404], ["O", "4e", 0.3341, 0.2212, 0.0421]], "relaxed_in": "r²SCAN", "starting_structure": "a measured one from the Crystallography Open Database"}, "values": {"stable_charges": null, "transition_levels": null}, "ground_state": {"method": "r²SCAN", "program": "our DFT code", "energy_above_hull_meV_per_atom": 0, "magnetic_order": "none"}, "notes_on_the_results": {"notes": ["Its levels in HSE06 aren't settled, since not every run finished soundly.", "Counting from the valence-band top, the study from r²SCAN's energies, in the same gap, has (+2/+1) at 3.92 eV; (+1/0) at 4.17 eV; (0/−1) at 4.38 eV.", "These further numbers aren't settled. By HSE06's own states, at +2, +1, 0 and −1, (+2/+1) lies 1.17 eV below the conduction-band bottom, and (+1/−1) lies 0.42 eV below the conduction-band bottom."]}, "run_times": {"this_property": ["Our DFT code, r²SCAN single point (20 atoms, 36 k-points): 18 s on 4 vCPUs (AMD EPYC).", "Our DFT code, HSE06 single point with band energies (20 atoms, 24 k-points, bands at 3 k-points): 62 s on 16 vCPUs (AMD EPYC).", "Our DFT code, r²SCAN single point with band energies (20 atoms, 72 k-points, bands at 4 k-points): 31 s on 4 vCPUs (AMD EPYC).", "Our DFT code, r²SCAN DFPT Γ-point phonons, permittivity and Born charges with their ground state (20 atoms, 36 k-points, further k-points of its own for the field's response): 52 s on 16 vCPUs (AMD EPYC).", "pydefect, finite-size charge corrections, 20 runs: 2 to 4 s each on 4 vCPUs (AMD EPYC), summing to 55 s.", "Its runs, timed or not, include those on the perfect crystal, and the semilocal search for the defect's structures."]}}